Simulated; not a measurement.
{"formula": "Y6IrAg5", "space_group": "Cmmm", "property": "plasma frequency and Fermi velocity", "method": {"name": "r²SCAN", "program": "The DFT code and BoltzTraP2 26.3.1", "known_error": "In our tests on 28 metals, its plasma frequencies missed the measured ones by 13% in the median and were mostly too high, most of all in the magnets Fe and FeSn, at 1.7 and 2.6 times the measured."}, "notes": ["BoltzTraP2 interpolated the bands from 2290 irreducible k-points. The sums over the Fermi surface are at 300 K, without spin–orbit coupling. The plasma frequency is Drude's, unscreened. All electrons are taken to have one mean free path λ, which isn't calculated. Correlations that make electrons heavier are left out."], "structure": {"cell": {"a": 5.053, "b": 15.205, "c": 7.214}, "sites": [["Y", "4k", 0, 0, 0.2349], ["Y", "8n", 0, 0.3411, 0.2432], ["Ir", "2b", 0.5, 0, 0], ["Ag", "2c", 0.5, 0, 0.5], ["Ag", "4i", 0, 0.1758, 0], ["Ag", "4j", 0, 0.1665, 0.5]], "relaxed_in": "r²SCAN", "starting_structure": "a calculated one from the Alexandria database"}, "values": {"plasma_frequency_eV": 3.98, "rms_fermi_velocity_1e5_m_per_s": 4.63, "resistivity_times_mean_free_path_1e-16_ohm_m2": 15.5, "lowest_plasma_frequency_eV": 3.62, "highest_plasma_frequency_eV": 4.35, "resistivity_times_mean_free_path_along_best_axis_1e-16_ohm_m2": 13.7, "resistivity_times_mean_free_path_along_worst_axis_1e-16_ohm_m2": 18.2}, "ground_state": {"method": "r²SCAN", "program": "dft", "energy_above_hull_meV_per_atom": 1, "magnetic_order": "none"}, "notes_on_the_results": {"notes": ["The plasma frequency is 4.35 eV along c, 3.93 along a and 3.62 along b, with a root mean square of 3.98. On their own k-mesh, these sums have 0.65 states per eV and atom at the Fermi level.", "The resistivity times λ is 13.7 × 10⁻¹⁶ Ω m² along c, 15.2 along a and 18.2 along b, with a harmonic mean of 15.5."]}, "run_times": {"this_property": ["r²SCAN single point with band energies, 11 runs (12 atoms, 160 k-points): from 13 s (bands at 60 k-points) to 43 s (bands at 764 k-points) on 16 vCPUs (AMD EPYC), summing to 4.9 min.", "BoltzTraP2, band interpolation and Boltzmann transport, 5 runs (12 atoms, 9 bands): from 3 s (60 irreducible k-points) to 32 s (2,290 irreducible k-points) on 4 vCPUs (AMD EPYC), summing to 51 s.", "Together these used 82 vCPU-minutes."]}}